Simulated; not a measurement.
{"material": "amorphous Ga₂O₃ on monolayer WSe₂", "family": "amorphous insulators on monolayer channels", "design": {"channel": "WSe2", "host": "Ga", "guest": null, "share": 0.5, "nitrogen": 0}, "what": "one periodic stack of amorphous Ga₂O₃ and monolayer WSe₂, with two interfaces", "formula": "Ga58W12H8O91Se24", "method": "A stack is periodic, with one perfect trigonal prismatic sheet of 12 formula units between the two faces of a film of the insulator. The film was melted and quenched alone by the learned potential PET-MAD, with every mass set to 25 u, and four hydrogens on each face, which extra anions balance (two H₂O in an oxide). Restraints kept it within 21 Å, the anions apart, and each hydrogen on an anion near its face. That potential, with D3's dispersion, laid the sheet on the film and set the stack's height. Then r²SCAN+rVV10 relaxed its atoms for up to about eight steps at Γ, and r²SCAN at one other k-point lined up the sheet and the film's middle by the potentials at their atoms. The insulator's edges are medians over 6 cells of the glass alone, which PET-MAD quenched and r²SCAN relaxed. They are from PBE0 with 1/ε∞ of exact exchange, in one snapshot of PET-MAD's zero-point and 300 K vibrations. The sheet is cut from the 2H crystal, as r²SCAN+rVV10 relaxes that. Its edges are the free sheet's in HSE06, each moved as spin–orbit coupling moves r²SCAN's. The code is our DFT code, but for the crystal, the spin–orbit shifts and the glass's ε∞, which are VASP's.", "check_against_measurements": {"summary": "This method failed its check, against 20 barriers for holes by photoemission on MoS₂ and WS₂ of one or more layers. A change of insulator was 1.31 eV off (root mean square), where 0.5 was allowed and predicting no change gives 1.28. The values were 1.0 eV off, and the worst, one each of TiO₂ and ZnO, 2.5 eV. Three changes of channel on silica were 0.95 eV off, against 0.57. Six conduction edges by internal photoemission were from 0.4 eV too low to 1.4 eV too high. These figures are from before hydrogen was tethered to the anions in the melt. The channel's gap, which the barrier for electrons subtracts, is unchecked, as are the density, the permittivity and the bonds.", "properties": {}}, "caveats": ["The barriers rest on the dipoles of the film's faces, which the potential and the assumed amount of hydrogen set, and the standard errors leave that out. The potential feels no long-range field, and nothing keeps a film unpolarised. So a stack's barriers are for the film's middle, between faces whose own can differ by 2 eV. An insulator that is grown on a sheet may meet it quite differently, and its screening of the sheet's gap isn't included.", "A stack has a gap if r²SCAN gives it over 0.3 eV at its one k-point. The others are averaged in, and the mean is unsound if they are the majority.", "By our own rule, a cell is partly crystallised if its cations' strongest Bragg peak is over half a perfect crystal's. Glassy ones have 0.15 to 0.4 of it, and some lie between.", "The hybrid's gaps of these glasses can miss those of real films by about 2 eV either way. Silica's is 9.9 eV against a measured 8.9 (Afanas'ev and Stesmans, 2000).", "The quick quench leaves defects in some films, such as molecules of water, or silicon with under four anions."], "this_stack": {"electron_barrier_ev": -0.75, "hole_barrier_ev": 3.673, "r2scan_gap_at_one_k_point_ev": 1.441}, "mean_of_all_stacks": {"electron_barrier_ev": -0.771, "hole_barrier_ev": 3.694, "percent_with_a_gap": 100.0}, "partly_crystallised": false, "strongest_bragg_peak_of_the_cations": 0.191, "closest_pair_across_without_hydrogen": {"atoms": "Se–O", "angstrom": 2.87}, "hydrogens_on_no_anion": 0, "oxygens_with_two_or_more_hydrogens": 1, "quench_ps": 15.3, "structure_from_learned_potential": {"lattice_angstrom": [[11.424, 0.0, 0.0], [-5.712, 9.894, 0.0], [0.0, 0.0, 24.546]], "sites_fractional": [["W", 0.1328, 0.6497, 0.0702], ["Se", 0.8024, 0.3194, 0.0032], ["Se", 0.8011, 0.3171, 0.1395], ["W", 0.3016, 0.9862, 0.0702], ["Se", 0.9648, 0.6486, 0.0041], ["Se", 0.9686, 0.6519, 0.1389], ["W", 0.135, 0.1524, 0.0717], ["Se", 0.8019, 0.8175, 0.0026], ["Se", 0.8011, 0.8186, 0.1386], ["W", 0.3006, 0.4837, 0.071], ["Se", 0.9695, 0.1523, 0.0031], ["Se", 0.9672, 0.1507, 0.1392], ["W", 0.4681, 0.8186, 0.0696], ["Se", 0.1343, 0.4829, 0.0034], ["Se", 0.1349, 0.4857, 0.1388], ["W", 0.4685, 0.3181, 0.0711], ["Se", 0.1341, 0.9865, 0.0041], ["Se", 0.1352, 0.9846, 0.1387], ["W", 0.6349, 0.6512, 0.0707], ["Se", 0.3016, 0.3176, 0.0033], ["Se", 0.3018, 0.3188, 0.1391], ["W", 0.8022, 0.985, 0.0703], ["Se", 0.4676, 0.6503, 0.0027], ["Se", 0.4678, 0.652, 0.1374], ["W", 0.6354, 0.1525, 0.0705], ["Se", 0.3002, 0.818, 0.0024], ["Se", 0.2995, 0.818, 0.1362], ["W", 0.8001, 0.4836, 0.072], ["Se", 0.4689, 0.1523, 0.0025], ["Se", 0.4682, 0.1505, 0.1386], ["W", 0.9673, 0.8178, 0.0711], ["Se", 0.6353, 0.4845, 0.0033], ["Se", 0.6336, 0.4848, 0.1392], ["W", 0.9681, 0.3179, 0.0714], ["Se", 0.6357, 0.9855, 0.0023], ["Se", 0.6359, 0.9858, 0.1369], ["O", 0.0183, 0.3849, 0.8424], ["Ga", 0.4008, 0.5566, 0.5349], ["O", 0.1718, 0.2209, 0.6625], ["O", 0.2456, 0.3141, 0.4492], ["O", 0.3198, 0.9603, 0.4002], ["O", 0.7575, 0.6692, 0.8578], ["Ga", 0.6407, 0.5101, 0.5146], ["O", 0.329, 0.0698, 0.2987], ["O", 0.4731, 0.7552, 0.3355], ["O", 0.4353, 0.4522, 0.6822], ["O", 0.6703, 0.858, 0.7823], ["Ga", 0.4353, 0.0371, 0.6752], ["O", 0.9115, 0.9796, 0.7079], ["O", 0.188, 0.7328, 0.6523], ["O", 0.1231, 0.9949, 0.3802], ["Ga", 0.9556, 0.7581, 0.8526], ["O", 0.5123, 0.9825, 0.6234], ["Ga", 0.5992, 0.4648, 0.2966], ["O", 0.8314, 0.4518, 0.3726], ["O", 0.77, 0.6128, 0.2646], ["O", 0.3945, 0.2481, 0.7783], ["Ga", 0.8803, 0.0694, 0.5459], ["Ga", 0.1981, 0.8971, 0.3359], ["Ga", 0.2108, 0.2269, 0.515], ["O", 0.0393, 0.726, 0.3602], ["O", 0.0435, 0.8784, 0.2814], ["O", 0.691, 0.0326, 0.7095], ["O", 0.5071, 0.0476, 0.4997], ["O", 0.5024, 0.759, 0.5358], ["Ga", 0.2698, 0.1922, 0.3131], ["Ga", 0.3951, 0.5825, 0.3066], ["O", 0.6455, 0.7653, 0.6525], ["Ga", 0.3472, 0.9139, 0.8113], ["O", 0.3719, 0.5251, 0.3839], ["O", 0.7717, 0.4995, 0.5572], ["Ga", 0.7332, 0.662, 0.4064], ["O", 0.5674, 0.2194, 0.6799], ["Ga", 0.6458, 0.0165, 0.7915], ["O", 0.7191, 0.896, 0.2686], ["O", 0.287, 0.7942, 0.5528], ["Ga", 0.2434, 0.7025, 0.4856], ["O", 0.1429, 0.5497, 0.375], ["O", 0.3976, 0.8006, 0.4433], ["O", 0.4995, 0.9287, 0.8357], ["Ga", 0.8287, 0.3797, 0.3021], ["Ga", 0.6924, 0.3379, 0.4213], ["O", 0.7764, 0.7193, 0.7404], ["O", 0.3491, 0.9188, 0.732], ["Ga", 0.7235, 0.883, 0.7102], ["Ga", 0.1878, 0.068, 0.6608], ["Ga", 0.2814, 0.3975, 0.635], ["Ga", 0.7171, 0.7422, 0.282], ["O", 0.3047, 0.365, 0.5626], ["O", 0.3679, 0.2467, 0.3782], ["O", 0.0976, 0.1606, 0.3058], ["O", 0.822, 0.0701, 0.4729], ["O", 0.6453, 0.3286, 0.288], ["Ga", 0.6536, 0.7968, 0.5755], ["O", 0.656, 0.7694, 0.4264], ["Ga", 0.0866, 0.5853, 0.8277], ["Ga", 0.1885, 0.6013, 0.6097], ["Ga", 0.4887, 0.9951, 0.4239], ["O", 0.0614, 0.6278, 0.468], ["Ga", 0.5937, 0.5809, 0.6477], ["O", 0.3237, 0.0532, 0.8422], ["O", 0.6937, 0.9893, 0.5711], ["O", 0.0718, 0.8114, 0.9099], ["Ga", 0.9026, 0.2561, 0.4649], ["Ga", 0.2753, 0.0899, 0.421], ["O", 0.9148, 0.5791, 0.8328], ["O", 0.003, 0.9115, 0.8142], ["O", 0.0545, 0.0785, 0.5381], ["Ga", 0.0031, 0.576, 0.3989], ["Ga", 0.4375, 0.4053, 0.4205], ["Ga", 0.951, 0.3437, 0.5912], ["O", 0.1398, 0.1999, 0.8284], ["O", 0.5843, 0.5952, 0.573], ["O", 0.624, 0.9775, 0.3871], ["O", 0.2397, 0.5136, 0.2706], ["O", 0.794, 0.6148, 0.466], ["O", 0.2989, 0.1258, 0.4945], ["O", 0.7058, 0.5112, 0.6605], ["Ga", 0.4936, 0.209, 0.8312], ["O", 0.6027, 0.498, 0.3733], ["O", 0.0891, 0.4204, 0.6487], ["O", 0.8822, 0.0296, 0.3625], ["O", 0.8248, 0.7728, 0.3471], ["Ga", 0.4757, 0.714, 0.4092], ["O", 0.0442, 0.7811, 0.5443], ["Ga", 0.7031, 0.0897, 0.6348], ["Ga", 0.2055, 0.0983, 0.8011], ["O", 0.3318, 0.5729, 0.6082], ["Ga", 0.6639, 0.7001, 0.8016], ["O", 0.307, 0.03, 0.6255], ["Ga", 0.8208, 0.5815, 0.7208], ["O", 0.8547, 0.4265, 0.7177], ["O", 0.2358, 0.7769, 0.2932], ["O", 0.1618, 0.0166, 0.7323], ["Ga", 0.9792, 0.2104, 0.3391], ["Ga", 0.0155, 0.4258, 0.716], ["O", 0.4973, 0.5576, 0.7966], ["Ga", 0.7256, 0.492, 0.8439], ["O", 0.6654, 0.447, 0.7676], ["Ga", 0.4797, 0.1926, 0.5165], ["O", 0.5024, 0.5303, 0.4781], ["O", 0.0523, 0.9114, 0.6295], ["O", 0.9966, 0.7263, 0.7195], ["O", 0.5615, 0.3422, 0.4661], ["Ga", 0.9876, 0.8999, 0.5599], ["O", 0.6011, 0.343, 0.8775], ["O", 0.1635, 0.6117, 0.8946], ["Ga", 0.1462, 0.5865, 0.2996], ["O", 0.2573, 0.5472, 0.4871], ["O", 0.8101, 0.3421, 0.4725], ["O", 0.5736, 0.1754, 0.3875], ["O", 0.4048, 0.3395, 0.2742], ["Ga", 0.4889, 0.9133, 0.5523], ["O", 0.8994, 0.1482, 0.6244], ["Ga", 0.9419, 0.6923, 0.2951], ["Ga", 0.9742, 0.8721, 0.7405], ["O", 0.5192, 0.2973, 0.5752], ["Ga", 0.1974, 0.442, 0.4224], ["Ga", 0.6796, 0.2973, 0.7369], ["O", 0.9842, 0.2678, 0.5316], ["O", 0.8232, 0.093, 0.8296], ["Ga", 0.9842, 0.9605, 0.3327], ["O", 0.0281, 0.5275, 0.57], ["O", 0.7725, 0.2742, 0.6132], ["Ga", 0.1719, 0.7512, 0.7283], ["Ga", 0.6081, 0.9293, 0.3122], ["Ga", 0.0038, 0.2271, 0.814], ["Ga", 0.1797, 0.8481, 0.6002], ["O", 0.4449, 0.8266, 0.2291], ["Ga", 0.4732, 0.421, 0.7551], ["O", 0.9732, 0.5453, 0.2754], ["Ga", 0.9362, 0.5951, 0.5238], ["Ga", 0.7582, 0.9544, 0.4174], ["O", 0.0203, 0.2996, 0.4068], ["O", 0.1342, 0.5737, 0.7536], ["Ga", 0.5164, 0.151, 0.3141], ["O", 0.5642, 0.0431, 0.2791], ["O", 0.623, 0.1771, 0.7925], ["O", 0.5446, 0.5926, 0.2752], ["O", 0.9886, 0.2617, 0.7405], ["O", 0.1726, 0.7763, 0.8064], ["Ga", 0.9927, 0.1555, 0.685], ["O", 0.8218, 0.87, 0.5455], ["Ga", 0.6753, 0.3644, 0.6133], ["O", 0.8849, 0.2605, 0.2971], ["H", 0.5188, 0.8107, 0.2208], ["H", 0.4898, 0.9263, 0.2372], ["H", 0.3817, 0.3607, 0.239], ["H", 0.3196, 0.8071, 0.273], ["H", 0.1453, 0.8992, 0.8995], ["H", 0.1612, 0.6895, 0.909], ["H", 0.0422, 0.3973, 0.8807], ["H", 0.8248, 0.0099, 0.8354]]}, "structure_after_r2scan": {"lattice_angstrom": [[11.424, 0.0, 0.0], [-5.712, 9.894, 0.0], [0.0, 0.0, 24.546]], "sites_fractional": [["W", 0.104, 0.6454, 0.071], ["Se", 0.773, 0.3143, 0.0037], ["Se", 0.7708, 0.3122, 0.1405], ["W", 0.2716, 0.981, 0.071], ["Se", 0.9354, 0.6437, 0.004], ["Se", 0.9395, 0.6469, 0.1398], ["W", 0.105, 0.1472, 0.0724], ["Se", 0.7729, 0.8131, 0.0029], ["Se", 0.772, 0.8127, 0.1394], ["W", 0.2708, 0.4794, 0.0713], ["Se", 0.9397, 0.1478, 0.0037], ["Se", 0.9377, 0.1455, 0.1405], ["W", 0.439, 0.8137, 0.0704], ["Se", 0.1031, 0.4771, 0.0038], ["Se", 0.1052, 0.4804, 0.14], ["W", 0.4386, 0.3131, 0.0715], ["Se", 0.1045, 0.9822, 0.0041], ["Se", 0.1056, 0.9799, 0.14], ["W", 0.6059, 0.6463, 0.0709], ["Se", 0.2713, 0.3127, 0.0036], ["Se", 0.2724, 0.3142, 0.1399], ["W", 0.7733, 0.9801, 0.0711], ["Se", 0.4381, 0.6456, 0.0027], ["Se", 0.4392, 0.646, 0.1378], ["W", 0.6054, 0.1477, 0.071], ["Se", 0.2716, 0.8136, 0.0033], ["Se", 0.2707, 0.8133, 0.1381], ["W", 0.7712, 0.4789, 0.0725], ["Se", 0.4386, 0.1473, 0.0028], ["Se", 0.4385, 0.1462, 0.1395], ["W", 0.939, 0.813, 0.0715], ["Se", 0.6057, 0.4792, 0.0034], ["Se", 0.6044, 0.4797, 0.1399], ["W", 0.9379, 0.3125, 0.0725], ["Se", 0.6066, 0.981, 0.0027], ["Se", 0.6075, 0.9819, 0.1376], ["O", 0.029, 0.3851, 0.8431], ["Ga", 0.4052, 0.5578, 0.5344], ["O", 0.1812, 0.2223, 0.6619], ["O", 0.2518, 0.3187, 0.4497], ["O", 0.3237, 0.9611, 0.4008], ["O", 0.7695, 0.6696, 0.8564], ["Ga", 0.6492, 0.516, 0.5131], ["O", 0.3333, 0.0716, 0.3001], ["O", 0.4802, 0.7578, 0.3363], ["O", 0.4482, 0.4528, 0.6815], ["O", 0.6803, 0.8586, 0.7822], ["Ga", 0.4441, 0.038, 0.6753], ["O", 0.9215, 0.9811, 0.708], ["O", 0.1971, 0.7321, 0.6517], ["O", 0.1248, 0.9946, 0.3822], ["Ga", 0.9675, 0.7586, 0.8531], ["O", 0.5204, 0.983, 0.6235], ["Ga", 0.6036, 0.4697, 0.2956], ["O", 0.8351, 0.4528, 0.3733], ["O", 0.7737, 0.617, 0.2645], ["O", 0.4042, 0.2481, 0.7782], ["Ga", 0.8866, 0.0688, 0.5446], ["Ga", 0.199, 0.8981, 0.3374], ["Ga", 0.2172, 0.2271, 0.5141], ["O", 0.0388, 0.7273, 0.362], ["O", 0.0499, 0.8818, 0.2827], ["O", 0.7004, 0.033, 0.7092], ["O", 0.5162, 0.0512, 0.4991], ["O", 0.5063, 0.7587, 0.5374], ["Ga", 0.2768, 0.1963, 0.3111], ["Ga", 0.3991, 0.5877, 0.3062], ["O", 0.6556, 0.7672, 0.6522], ["Ga", 0.3566, 0.9129, 0.811], ["O", 0.3755, 0.5277, 0.3839], ["O", 0.776, 0.4977, 0.5561], ["Ga", 0.7394, 0.6662, 0.4053], ["O", 0.5741, 0.2203, 0.6805], ["Ga", 0.6561, 0.0172, 0.7919], ["O", 0.7308, 0.9043, 0.2692], ["O", 0.2963, 0.8044, 0.5509], ["Ga", 0.2496, 0.7064, 0.4856], ["O", 0.1473, 0.5539, 0.3761], ["O", 0.4046, 0.8029, 0.4438], ["O", 0.5088, 0.9273, 0.835], ["Ga", 0.8314, 0.3827, 0.3019], ["Ga", 0.6983, 0.3391, 0.4218], ["O", 0.7869, 0.7205, 0.7399], ["O", 0.3583, 0.9178, 0.7315], ["Ga", 0.7335, 0.884, 0.7103], ["Ga", 0.1975, 0.0692, 0.6606], ["Ga", 0.2974, 0.3959, 0.6341], ["Ga", 0.7206, 0.7466, 0.2802], ["O", 0.3139, 0.3652, 0.5615], ["O", 0.3715, 0.2507, 0.3776], ["O", 0.1042, 0.1634, 0.306], ["O", 0.8266, 0.07, 0.472], ["O", 0.6493, 0.3332, 0.2895], ["Ga", 0.6601, 0.7977, 0.5751], ["O", 0.6622, 0.7732, 0.4267], ["Ga", 0.0993, 0.5867, 0.8279], ["Ga", 0.1904, 0.5932, 0.6125], ["Ga", 0.4939, 0.9968, 0.4232], ["O", 0.0671, 0.6301, 0.4688], ["Ga", 0.6067, 0.5841, 0.6475], ["O", 0.3332, 0.0522, 0.8418], ["O", 0.7004, 0.9897, 0.5702], ["O", 0.0792, 0.8043, 0.911], ["Ga", 0.9084, 0.256, 0.4643], ["Ga", 0.2813, 0.0932, 0.42], ["O", 0.9269, 0.579, 0.8324], ["O", 0.0167, 0.9116, 0.8136], ["O", 0.0618, 0.0786, 0.5379], ["Ga", 0.0057, 0.578, 0.3999], ["Ga", 0.4422, 0.4097, 0.4194], ["Ga", 0.956, 0.3408, 0.5915], ["O", 0.1497, 0.1995, 0.8268], ["O", 0.5932, 0.5969, 0.5728], ["O", 0.6275, 0.9805, 0.3852], ["O", 0.242, 0.5159, 0.2713], ["O", 0.7998, 0.6191, 0.4652], ["O", 0.3065, 0.1285, 0.4937], ["O", 0.7177, 0.5134, 0.6597], ["Ga", 0.5018, 0.2088, 0.8315], ["O", 0.6066, 0.5028, 0.3728], ["O", 0.0903, 0.4174, 0.6495], ["O", 0.8903, 0.0361, 0.3629], ["O", 0.829, 0.7775, 0.3464], ["Ga", 0.4822, 0.7163, 0.4093], ["O", 0.0473, 0.7777, 0.5463], ["Ga", 0.7107, 0.0888, 0.6345], ["Ga", 0.2116, 0.0929, 0.8019], ["O", 0.3356, 0.5687, 0.6087], ["Ga", 0.6739, 0.7007, 0.8017], ["O", 0.315, 0.0288, 0.6257], ["Ga", 0.8305, 0.5813, 0.7208], ["O", 0.8618, 0.425, 0.7177], ["O", 0.2328, 0.7772, 0.2947], ["O", 0.1717, 0.0172, 0.7317], ["Ga", 0.9863, 0.2148, 0.338], ["Ga", 0.0216, 0.4239, 0.7174], ["O", 0.507, 0.5601, 0.7945], ["Ga", 0.7387, 0.4924, 0.8442], ["O", 0.6758, 0.4486, 0.7674], ["Ga", 0.4864, 0.1949, 0.5162], ["O", 0.5074, 0.5335, 0.4777], ["O", 0.061, 0.9136, 0.6296], ["O", 0.0061, 0.726, 0.7184], ["O", 0.5694, 0.3466, 0.467], ["Ga", 0.9944, 0.8999, 0.5603], ["O", 0.6108, 0.344, 0.8767], ["O", 0.1912, 0.6121, 0.8907], ["Ga", 0.1472, 0.5872, 0.3004], ["O", 0.2615, 0.5497, 0.4879], ["O", 0.8179, 0.3441, 0.4724], ["O", 0.5758, 0.1782, 0.3884], ["O", 0.4112, 0.3427, 0.2727], ["Ga", 0.4954, 0.9163, 0.5517], ["O", 0.9068, 0.147, 0.6242], ["Ga", 0.9452, 0.6959, 0.2955], ["Ga", 0.984, 0.8723, 0.7398], ["O", 0.5226, 0.2919, 0.5769], ["Ga", 0.2022, 0.4456, 0.4226], ["Ga", 0.6871, 0.2971, 0.7374], ["O", 0.9892, 0.2669, 0.5313], ["O", 0.8323, 0.0945, 0.8298], ["Ga", 0.9896, 0.9649, 0.333], ["O", 0.0338, 0.5255, 0.5706], ["O", 0.7776, 0.2726, 0.6127], ["Ga", 0.1811, 0.7508, 0.728], ["Ga", 0.6081, 0.9292, 0.3079], ["Ga", 0.0136, 0.2276, 0.8148], ["Ga", 0.1881, 0.8477, 0.6], ["O", 0.4429, 0.8243, 0.2376], ["Ga", 0.4836, 0.4206, 0.7552], ["O", 0.9754, 0.5486, 0.2765], ["Ga", 0.9432, 0.5934, 0.5252], ["Ga", 0.7611, 0.9574, 0.415], ["O", 0.0269, 0.3023, 0.4065], ["O", 0.1428, 0.5734, 0.7529], ["Ga", 0.5214, 0.1542, 0.3142], ["O", 0.5748, 0.0533, 0.2784], ["O", 0.6318, 0.1763, 0.7925], ["O", 0.548, 0.5971, 0.2753], ["O", 0.9968, 0.2606, 0.741], ["O", 0.1819, 0.7768, 0.8057], ["Ga", 0.002, 0.1568, 0.6848], ["O", 0.8291, 0.8712, 0.5458], ["Ga", 0.6813, 0.3639, 0.6129], ["O", 0.8941, 0.2688, 0.2973], ["H", 0.469, 0.7852, 0.2081], ["H", 0.4879, 0.9231, 0.2322], ["H", 0.387, 0.3666, 0.2383], ["H", 0.3078, 0.8095, 0.2691], ["H", 0.154, 0.8942, 0.9042], ["H", 0.1916, 0.6872, 0.9091], ["H", 0.0669, 0.4039, 0.8796], ["H", 0.833, 0.0123, 0.8389]]}, "definitions": "The barrier for holes is the channel's valence edge less the insulator's, and that for electrons is the insulator's conduction edge less the channel's. By our own rule, the glass's valence edge passes over one filled level for every 20 anions, which in oxides usually puts it 0.2 to 0.7 eV under the highest, and with nitrogen can put it further. Its conduction edge passes over up to as many empty levels that are spread over fewer than ten atoms.", "run_times": ["r²SCAN and HSE06 on the channel in our DFT code, 2 runs (3 to 12 atoms): 24 to 45 s each on 16 vCPUs (AMD EPYC, Intel Xeon).", "melt, quench and vibrations of the glass with PET-MAD, 6 runs (125 atoms): 2,142 to 2,286 s each on 4 vCPUs (AMD EPYC).", "r²SCAN relaxation of the glass in our DFT code, 6 runs (125 atoms): 135 to 645 s each on 16 vCPUs (AMD EPYC, Intel Xeon).", "levels of the glass in our DFT code, once with HSE06 and twice with dielectric-dependent PBE0, 6 runs (125 atoms): 434 to 827 s each on 16 vCPUs (AMD EPYC).", "melt and quench of the film with PET-MAD, 16 runs (157 atoms): 2,646 to 3,785 s each on 4 vCPUs (AMD EPYC).", "relaxation of the sheet on the film with PET-MAD and D3, 16 runs (193 atoms): 417 to 870 s each on 4 vCPUs (AMD EPYC).", "r²SCAN+rVV10 relaxation of the stack in our DFT code, 15 runs (193 atoms): 83 to 254 s each on 16 vCPUs (AMD EPYC, Intel Xeon).", "r²SCAN+rVV10 relaxation of the stack in our DFT code, with no result as it stopped with an error, 2 runs: 199 to 214 s each on 16 vCPUs (AMD EPYC)."]}